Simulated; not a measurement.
{"material": "amorphous Si₆₇P₂₃Al₁₀ oxide", "nominal_atomic_percent": {"Al": 3.26, "O": 67.37, "P": 7.5, "Si": 21.86}, "how_its_cells_were_made": "The learned potential PET-MAD-S 1.6 cooled 6 melts of about 100 atoms (starting temperature 4200 to 4400 K) at 92 to 97 K/ps, with its pressure corrected to DFT's, to 45% of their starting temperature, and then to 300 K in a few ps. VASP, in r²SCAN+rVV10 without spin, then relaxed each glass's atoms and volume at 0 K. Springs kept the hot anions from pairing. So fast a quench leaves more disorder than a real glass has, and the composition may really crystallise or unmix.", "cell": "Number 4 of 6. One cell's values scatter about the glass's.", "atoms_in_the_cell": {"Al": 4, "O": 70, "P": 8, "Si": 22}, "structure": {"method": "A learned potential's quench, last relaxed in r²SCAN+rVV10 by our DFT code.", "cubic_cell_side_angstrom": 11.413, "positions_angstrom": {"Al": [[10.65, 6.75, 2.32], [7.54, 4.0, 10.67], [4.2, 4.04, 10.71], [0.71, 1.88, 4.11]], "O": [[4.15, 6.49, 5.66], [9.87, 1.23, 11.36], [4.71, 3.37, 9.15], [3.76, 9.77, 8.96], [10.32, 6.25, 10.76], [0.06, 4.3, 6.82], [7.88, 5.89, 4.55], [4.51, 8.6, 0.88], [9.27, 4.0, 11.13], [9.21, 7.16, 1.39], [2.04, 5.23, 8.4], [5.01, 6.25, 1.5], [9.08, 8.34, 10.63], [7.33, 4.97, 2.18], [2.21, 8.12, 4.41], [8.97, 7.41, 6.68], [9.68, 2.48, 7.37], [9.37, 3.86, 3.48], [2.63, 0.52, 1.0], [4.43, 2.74, 4.78], [6.64, 8.88, 10.98], [7.8, 9.15, 8.54], [0.29, 10.78, 0.68], [10.69, 1.83, 5.16], [7.8, 6.1, 10.92], [5.87, 4.28, 0.08], [7.05, 4.24, 8.92], [10.02, 10.39, 4.54], [3.5, 5.6, 10.55], [7.92, 0.79, 1.52], [1.28, 9.95, 8.17], [3.2, 2.88, 0.03], [11.11, 0.46, 7.2], [8.78, 0.58, 6.1], [7.44, 2.2, 10.74], [10.67, 5.93, 3.97], [6.32, 2.29, 7.52], [0.7, 0.82, 2.8], [2.27, 7.68, 9.28], [7.66, 11.14, 3.96], [6.93, 3.38, 4.24], [5.38, 4.45, 7.0], [5.03, 10.89, 11.01], [2.92, 8.46, 6.84], [6.61, 6.6, 6.74], [8.79, 4.81, 6.62], [0.93, 1.51, 10.7], [5.8, 1.3, 3.01], [8.01, 9.69, 5.95], [2.61, 3.79, 6.35], [5.05, 8.0, 3.32], [10.8, 10.98, 9.64], [2.08, 9.92, 2.51], [5.42, 0.27, 8.53], [5.91, 0.3, 6.02], [5.02, 3.81, 2.52], [8.09, 10.96, 10.53], [0.38, 7.97, 2.38], [2.06, 1.57, 5.11], [0.45, 3.61, 3.7], [4.4, 6.5, 8.28], [3.93, 1.59, 7.03], [2.88, 7.34, 2.09], [9.92, 4.7, 8.91], [6.21, 10.31, 1.88], [3.18, 0.81, 9.81], [1.6, 6.24, 6.04], [0.4, 4.21, 10.56], [10.95, 5.03, 1.82], [10.18, 9.49, 7.56]], "P": [[4.42, 7.58, 2.08], [10.45, 4.66, 10.42], [9.0, 6.93, 11.3], [8.69, 10.73, 5.02], [10.11, 1.33, 6.43], [5.87, 3.62, 8.21], [10.77, 4.56, 3.26], [5.38, 1.01, 7.17]], "Si": [[2.49, 1.5, 11.13], [3.21, 2.41, 5.78], [2.54, 8.95, 8.32], [5.1, 6.09, 6.9], [1.83, 8.37, 2.87], [7.91, 9.41, 10.14], [5.54, 2.75, 3.65], [7.88, 4.55, 3.65], [3.03, 6.24, 9.19], [8.06, 6.18, 6.14], [11.22, 10.53, 8.18], [1.57, 4.88, 6.91], [11.19, 0.42, 10.98], [10.0, 4.12, 7.42], [6.89, 0.19, 2.58], [1.41, 11.21, 1.81], [4.31, 11.13, 9.6], [5.81, 4.87, 1.61], [5.62, 9.71, 0.51], [2.73, 7.34, 5.69], [8.72, 8.91, 7.22], [8.28, 0.99, 11.35]]}}, "density": {"method": "The volume that VASP's r²SCAN+rVV10 gave after the learned potential's quench.", "known_error": "It was 4% from the measured density (root mean square) in 45 oxide glasses and dense films.", "g_per_cm3": 2.34}, "thermal_conductivity": {"method": "Calculated by the harmonic theory of Allen and Feldman, in r²SCAN+rVV10 without spin, by our plane-wave PAW DFT code. That relaxed the cell's atoms again at its volume, to 0.003 eV/Å, and found its force constants by perturbation theory, at 500 eV and Γ. They were interpolated to 4×4×4 wavevectors, with the long-ranged forces of the Born charges. A mode's diffusivity sums its couplings to the others by the heat flux, and we gave that sum's delta function a Gaussian's standard deviation of 1.5 meV, which is four spacings of the lower half of the modes. The modes have Bose–Einstein statistics, and the structure is frozen at every temperature. Anharmonicity, the long free paths of sound waves, any electrons' heat and a film's interfaces are left out.", "known_error": "It usually reads low, and it failed its check on films. For about 55 bulk oxide glasses at room temperature, it gave a median 0.8 of the measured value, and 0.65 to 1.1 for eight in ten. About a quarter of those were measured as diffusivities, which we multiplied by our own heat capacities. For 19 oxide and nitride films the median was 0.8 too, but that range was 0.5 to 1.6, and it predicted the changes between one laboratory's films no better than assuming none. In–Zn and In–Ga–Zn oxides read 0.45 to 0.75, and no oxide of Hf or Zr could be checked. Other temperatures are nearly unchecked, and the cold values can be much lower still, as Si₃N₄'s was at 100 K.", "at_300_k_w_per_m_k": 0.924, "along_x_y_and_z_at_300_k_w_per_m_k": [0.845, 1.01, 0.913], "by_temperature_w_per_m_k": {"100 K": 0.478, "150 K": 0.652, "200 K": 0.772, "250 K": 0.859, "300 K": 0.924, "400 K": 1.01, "500 K": 1.07, "600 K": 1.11}}, "dielectric_response": {"method": "Perturbation theory in r²SCAN+rVV10 by our DFT code, on a shifted 2×2×2 mesh, with the ions' part from the harmonic modes at Γ. One soft mode can dominate that part in a cell.", "known_error": "These weren't themselves checked against measurements. In 356 oxide cells both constants were a median 2% above those of a method in VASP, whose static constant erred by about 25% against measured oxides. That one was 1.6 to 1.8 times too high for five of nine films with much La or Zr, and only 0.4 to 0.6 of the four highest measured constants, those of Nb₂O₅, SrTa₂O₆, LaLuO₃ and a bismuth borate.", "electronic_dielectric_constant": 2.21, "static_dielectric_constant": 4.1, "mean_born_charges_e": {"Al": 2.75, "O": -1.58, "P": 3.37, "Si": 3.29}}, "run_times": ["r²SCAN+rVV10 relaxation, perturbation theory with a field and Allen–Feldman sums in our DFT code (104 atoms): 450 s on 16 vCPUs (AMD EPYC)."]}